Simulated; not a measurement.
{"formula": "LaNiGaN", "space_group": "P4/nmm", "property": "electric field gradients and quadrupole couplings", "method": {"name": "r²SCAN", "program": "our DFT code", "known_error": "In our tests on 74 crystals, 83 quadrupole couplings of various elements lay typically 10% from the measured ones, and within 25% four times in five, though small ones can be far off."}, "notes": ["The gradients are for atoms at rest. Vzz is the tensor's principal value of largest size. A coupling is the size of eQVzz/h, for the isotope's tabulated quadrupole moment Q (Stone, IAEA, INDC(NDS)-0833, 2021).", "The gradient at Ni is less sure than the known error says. In our repeats of gradients over 0.3 × 10²¹ V/m² that passed our other checks, our DFT code's and VASP's sizes differed by over a quarter at 17 of 48 sites of Ni and 12 of 44 of Ir, against 4% of all others."], "caution": "Some of these results are doubtful; see the notes after them.", "values": {"sites": {"La": {"Vzz_1e21_V_per_m2": 1.58, "asymmetry": 0.0, "isotope": "139La", "quadrupole_coupling_size_MHz": 7.86, "highest_NQR_line_MHz": 1.69}, "Ni": {"Vzz_1e21_V_per_m2": -0.35, "asymmetry": 0.0, "isotope": "61Ni", "quadrupole_coupling_size_MHz": 1.36, "highest_NQR_line_MHz": 0.682}, "Ga": {"Vzz_1e21_V_per_m2": -5.6, "asymmetry": 0.0, "Vzz_axis": "along c (towards a neighbouring N)", "isotope": "69Ga", "quadrupole_coupling_size_MHz": 23.1, "highest_NQR_line_MHz": 11.6}, "N": {"Vzz_1e21_V_per_m2": 1.5, "asymmetry": 0.0, "isotope": "14N", "quadrupole_coupling_size_MHz": 0.739, "highest_NQR_line_MHz": 0.555}}}, "structure": {"origin_choice": 2, "cell": {"a": 3.787, "c": 8.998}, "sites": [["La", "2c", 0.25, 0.25, 0.3536], ["Ni", "2a", 0.75, 0.25, 0], ["Ga", "2c", 0.25, 0.25, 0.8434], ["N", "2c", 0.25, 0.25, 0.6237]], "relaxed_in": "r²SCAN", "starting_structure": "a calculated one from the Alexandria database"}, "ground_state": {"method": "r²SCAN", "program": "our DFT code", "energy_above_hull_meV_per_atom": 50, "magnetic_order": "none"}, "notes_on_the_results": {"notes": ["By Löwdin's projections, Ga's p orbital along the axis of Vzz holds 0.72 electrons, and the two across it 0.78 each on average. These counts move charge from anions to cations, so they compare only between sites with like neighbours, and to about 0.03 electron. In our tests an imbalance of under 0.2 electron followed the gradient poorly.", "At La, Ni and N, a coarser mesh of k-points may change the gradient by up to a quarter, or by 0.04 × 10²¹ V/m² where it is small."]}, "run_times": {"this_property": ["Our DFT code, r²SCAN single point with electric field gradients (8 atoms, 3,072 k-points): 19 s on 16 vCPUs (Intel Xeon).", "Our DFT code, r²SCAN single point with electric field gradients (8 atoms, 1,440 k-points): 46 s on 4 vCPUs (Intel Xeon).", "Our DFT code, r²SCAN single point (8 atoms, 648 k-points): 20 s on 4 vCPUs (AMD EPYC).", "Together these used 9.5 vCPU-minutes."]}}